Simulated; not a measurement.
{"formula": "Ta4NbRu5", "space_group": "P4/mmm", "property": "optical response and colour of a metal", "method": {"name": "r²SCAN", "program": "dft", "known_error": "In our tests on 21 metals, its reflectance near 633 nm missed the measured one by 4 percentage points in the median, but by 19 to 28 in copper, TiN and AuAl₂, and in an earlier test by 38 in VN."}, "notes": ["The spectrum is that of independent particles, without local fields or spin–orbit coupling. The free electrons' damping isn't calculated, but taken as 0.1 eV. The transitions between bands are smeared by 0.1 eV, and their lifetimes, which would smooth peaks and dips, are left out.", "A reflectance is a flat surface's at normal incidence, and the colour is that of its mirror reflection in daylight. They and ε are means over polarisations. The film is free-standing and has that mean ε, and the sunlight is AM1.5G. The sphere is far smaller than the wavelength, and a value for a range is a mean over photon energy. The dip is the lowest clear local minimum from 390 to 750 nm, and its place is only rough.", "These are the figures of the magnetic order that is given, and can change much with that order. The plasma energy and colour can be far off if the moments are false.", "The lowest plasmon is taken as the first energy at which ε₁ rises through zero with an ε₂ under 2, or under 5 if that zero is sharp. The strongest peak of energy loss can lie far higher. Over 8 eV ε₁ often grazes zero, so the plasmon can be many eV wide, and another zero could have counted. Its energy hasn't been tested against measurement."], "caution": "The crystal's structure or ground state is in some doubt; see the notes after the results.", "structure": {"cell": {"a": 3.05, "c": 17.002}, "sites": [["Ta", "2g", 0, 0, 0.2011], ["Ta", "2g", 0, 0, 0.4003], ["Nb", "1a", 0, 0, 0], ["Ru", "1d", 0.5, 0.5, 0.5], ["Ru", "2h", 0.5, 0.5, 0.1112], ["Ru", "2h", 0.5, 0.5, 0.2977]], "relaxed_in": "r²SCAN", "starting_structure": "a calculated one from the Alexandria database"}, "values": {"unscreened_plasma_energy_of_free_electrons_eV": 4.8, "least_unscreened_plasma_energy_over_polarisations_eV": 3.57, "polarisation_of_plasmon_and_onset": "across c", "lowest_plasmon_eV": 15.59, "interband_onset_eV": null, "reflectance_percent": {"450 nm": 55, "550 nm": 53, "633 nm": 51, "650 nm": 51}, "permittivity_at_633_nm": {"ε1": 8.6, "ε2": 23}, "dip_in_reflectance": {"wavelength_nm": 660, "reflectance_percent": 51}, "interband_ε2": {"0.5 eV": 92, "0.75 eV": 41, "1 eV": 32, "1.25 eV": 27, "1.5 eV": 24, "2 eV": 23, "3 eV": 28, "5 eV": 16}, "colour_CIELAB": {"L*": 77, "a*": 0, "b*": -3, "C*": 3}, "sunlight_absorbed_by_an_opaque_piece_percent": 40, "daylight_through_a_10_nm_film_percent": 18, "width_of_hyperbolic_range_eV": 0.0, "absorption_of_a_small_sphere_in_water_um2_per_um3": {"400 to 700 nm": 8.4, "700 to 1350 nm": 5.2}, "mean_interband_ε2_from_800_to_2500_nm": 37}, "ground_state": {"method": "r²SCAN", "program": "dft", "energy_above_hull_meV_per_atom": 60, "magnetic_order": "ferromagnetic", "kind_of_order_is_decided_in_this_method": false}, "notes_on_the_results": {"notes": ["The free electrons' plasma energy is 4.80 eV (5.3 across c and 3.6 along c). The plasmon is given for light polarised across c, where the crystal conducts best. That polarisation's ε₁ first rises through zero at 1.22 eV, but with an ε₂ of 30 that is too damped to count as a plasmon. The lowest zero that is sharp, or has little loss, is the plasmon at 15.59 eV.", "Up to 8 eV, the mean ε₂ of the transitions between bands has a local peak of 28 at 3.0 eV. For light polarised across c, the ε₂ of the transitions between bands is already over 1 at 0.3 eV, the lowest energy that is looked at, so no onset is given. A clear window, in which it stays under 1 just above the plasmon, is looked for only where the plasmon lies under 5 eV.", "At 633 nm, depending on the polarisation, it reflects 54% across c and 45% along c, a contrast of 9 points.", "The absorption of a small sphere of it in water has no strong, clear peak between 0.5 and 5 eV, but rises to 34 μm² per μm³ by 5 eV. The sphere's plasmon needs ε₁ near −3.5 and a small ε₂.", "From 3.01 eV to 3.64 eV, ε₁ is negative for one polarisation and positive for another, and that is the widest of several such stretches. But to count as hyperbolic it has to be larger in size than ε₂ in both, and no such range is 0.05 eV wide. Within that stretch it comes nearest at 3.36 eV, where ε is −3.3 + 25i across c and 3.8 + 30i along c.", "The remaining notes are on the crystal's structure and ground state.", "The magnetic order is undecided, since the lowest states are too close to rank with confidence. DFT often gives a metal weak moments that the real one lacks, so this one's may not be real."]}, "run_times": {"this_property": ["r²SCAN single point with independent-particle optics (10 atoms, 512 k-points, 128-point k-mesh for the optics, 174 bands, k·p interpolation between the k-points, spin-polarised): 3.8 min on 4 vCPUs (Intel Xeon)."]}}